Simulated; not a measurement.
{"formula": "CeCu5Sn", "space_group": "Pnma", "property": "orbital make-up of the electronic states", "method": {"name": "r²SCAN, with Löwdin's projections of the states", "program": "our DFT code", "known_error": "In our tests on 61 crystals, our DFT code and VASP agreed within 0.05 eV on a centre and 1 point on a share nine times in ten, but another choice of orbitals often changes a share by 10 to 60% of itself, and typically moves a centre by 0.1 eV, or by 0.3 for an early metal's d and 0.7 for a metal's p."}, "notes": ["Our DFT code projects the states on free atoms' orbitals, made orthogonal by Löwdin's method, and our own script averages over energy, so counts and shares are approximate.", "A shell's centre is the mean energy of the middle 80% of its filled states, over all its element's atoms, and its marks are the means around their 10% and 90% points. Its count includes its share of the bonds, so a formally empty shell has one too.", "Energies are from the Fermi level, and states are counted down to −12 eV, or −17 for Ce 5d, Sn 5s and Sn 5p. A shell may have gaps between its marks, so its centre is a mean and needn't be a level. Weight in a distant band can pull a mark far out, and the centre too.", "Densities of states are of both spins, and are converged to about 5%, except beside narrow peaks and in dips. Those at the Fermi level are averaged over about 0.1 eV, so beside a steep edge they take in its tail.", "The rest of the states lies in shells that aren't named, such as most elements' outer s, or in no orbital, as between the atoms. Most metals' empty p shells aren't projected on, so their neighbours' counts and shares take in part of that weight.", "The d shell of Ce is wide enough to take in part of the neighbours' states, so its weight in the filled states and at the Fermi level can be too high.", "These states are calculated without spin–orbit coupling, which would split Ce 4f and Sn 5p.", "The remaining notes are on the crystal's structure and ground state.", "r²SCAN leaves the 4f electron of trivalent Ce at the Fermi level, which can make an insulator a metal. A partly filled 4f shell has several states in r²SCAN, and a calculation can end in one that is up to 0.1 eV per atom above the lowest.", "r²SCAN can give a metal moments that are too large, or that the real one lacks, and can choose the wrong order."], "values": {"filled_shells": {"Ce 5d": {"electrons_per_atom": 2.6, "centre_eV": -2.97, "lower_mark_eV": -6.4, "upper_mark_eV": -0.4}, "Ce 4f": {"electrons_per_atom": 1.2, "centre_eV": -0.41, "lower_mark_eV": -2.5, "upper_mark_eV": -0.1}, "Cu 3d": {"electrons_per_atom": 9.7, "centre_eV": -3.17, "lower_mark_eV": -4.3, "upper_mark_eV": -2.1}, "Sn 5s": {"electrons_per_atom": 1.4, "centre_eV": -7.95, "lower_mark_eV": -9.4, "upper_mark_eV": -2.7}, "Sn 5p": {"electrons_per_atom": 3.2, "centre_eV": -3.14, "lower_mark_eV": -5.9, "upper_mark_eV": -0.6}}, "states_at_the_fermi_level_per_eV_per_atom": 0.39, "mean_states_per_eV_per_atom_in_ranges_from_the_fermi_level": {"−1.5 to 0 eV": 0.53, "−0.3 to 0 eV": 0.66, "0 to 0.3 eV": 0.33, "0 to 1.5 eV": 1.0}, "shares_at_the_fermi_level_percent": {"Ce 4f": 42, "Ce 5d": 19, "Cu 3d": 12, "Sn 5p": 8, "Sn 5s": 1, "the rest": 18}, "states_at_the_fermi_level_per_eV_per_atom_of_its_element": {"Ce 5d": 0.52, "Ce 4f": 1.15, "Cu 3d": 0.063, "Sn 5s": 0.019, "Sn 5p": 0.23}}, "structure": {"cell": {"a": 8.278, "b": 5.048, "c": 10.558}, "sites": [["Ce", "4c", 0.2455, 0.25, 0.0587], ["Cu", "4c", 0.0805, 0.25, 0.5167], ["Cu", "4c", 0.1781, 0.25, 0.7448], ["Cu", "4c", 0.4332, 0.25, 0.6068], ["Cu", "8d", 0.0707, 0.5004, 0.3124], ["Sn", "4c", 0.361, 0.25, 0.3604]], "relaxed_in": "r²SCAN", "starting_structure": "a calculated one from the Materials Project"}, "ground_state": {"method": "r²SCAN", "program": "our DFT code", "energy_above_hull_meV_per_atom": 17, "magnetic_order": "antiferromagnetic", "kind_of_order_is_decided_in_this_method": false}, "notes_on_the_results": {"notes": ["Within 1.5 eV of the Fermi level the density of states, per eV and atom and averaged over about 0.1 eV, is highest (3.11) at the upper end of that range. Within 1.5 eV of the Fermi level it is lowest (0.31) at +0.10 eV.", "The remaining notes are on the crystal's structure and ground state.", "The magnetic order is undecided, since a search that included doubled cells couldn't be completed, and an order in one may lie lower. Within the cell too, the lowest states are too close to rank with confidence."]}, "run_times": {"this_property": ["Our DFT code, r²SCAN single point with density of states, with its SCF unconverged (28 atoms, 140 k-points, 728-point k-mesh for the density of states, spin-polarised): 10 min on 16 vCPUs (AMD EPYC).", "Our DFT code, r²SCAN single point with density of states (28 atoms, 140 k-points, 728-point k-mesh for the density of states, spin-polarised): 84 min on 32 vCPUs (Intel Xeon).", "Together these used 48 vCPU-hours."]}}